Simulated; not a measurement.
{"formula": "Hg3CdS4", "space_group": "I-42m", "property": "point defect", "of": {"defect": "S on Cd's site"}, "method": {"name": "HSE06 supercell at one k-point, with the atoms held where r²SCAN+rVV10 left them after a search in PBEsol, and corrected for its size", "program": "VASP 6.6.1, with our DFT code for the band gap and the permittivities, and pydefect 0.10.1 for the correction", "known_error": "This sort of defect wasn't checked systematically, but donors' levels deeper than 0.1 eV were 0.3 eV from measured ones on average, and anion vacancies' 0.5 eV."}, "notes": ["The remaining notes are on the crystal's structure and ground state.", "The ground state's two gaps alone don't show whether spin–orbit coupling has inverted the bands."], "caution": "Some of these results are doubtful; see the notes after them.", "structure": {"cell": {"a": 5.883, "c": 11.767}, "sites": [["Hg", "2a", 0, 0, 0], ["Hg", "4d", 0, 0.5, 0.25], ["Cd", "2b", 0, 0, 0.5], ["S", "8i", 0.2484, 0.2484, 0.3758]], "relaxed_in": "r²SCAN+rVV10", "starting_structure": "a calculated one from the Alexandria database"}, "values": {"host_band_gap_eV": 0.82, "stable_charges": [4, 3, 2, 1, 0], "further_charges_may_be_stable": true, "transition_levels": [{"charges": "+4/+3", "above_valence_band_eV": 0.01, "below_conduction_band_eV": 0.81}, {"charges": "+3/+2", "above_valence_band_eV": 0.19, "below_conduction_band_eV": 0.63}, {"charges": "+2/+1", "above_valence_band_eV": 0.23, "below_conduction_band_eV": 0.59}, {"charges": "+1/0", "above_valence_band_eV": 0.67, "below_conduction_band_eV": 0.15}]}, "ground_state": {"method": "r²SCAN+rVV10", "program": "our DFT code", "energy_above_hull_meV_per_atom": 35, "magnetic_order": "none"}, "notes_on_the_results": {"notes": ["Charges from +4 to 0 were calculated, in a supercell of 48 atoms whose images lie 11.0 Å apart. There, at one mean-value k-point, away from Γ, VASP relaxed 15 defect structures with PBEsol, and then, with r²SCAN+rVV10, the best at each charge that the defect held. A relaxation stops, often at its first step in the second functional, once it is predicted to gain under 4 meV more in the first or 8 meV in the second, and that gain is counted. One that runs out of steps may have up to 50 meV left. The size correction (after Kumagai and Oba) uses a static permittivity of 18.3 to 18.4 by axis, from our DFT code's perturbation theory with r²SCAN. That functional gives this crystal a direct gap of only 0.24 eV, so the permittivity is a rough one, from a coarse k-mesh that avoids the points of high symmetry.", "VASP then ran HSE06 on five of the defect's structures and on the perfect cell, with the atoms held. Those are the states that were stable in r²SCAN or might become so, and the hybrid hasn't tested any other charge. The valence-band top is the perfect cell's highest level, moved by r²SCAN's step from its k-point to the true top, and the gap of 0.8 eV is HSE06's by our DFT code. These values leave out spin–orbit coupling, which narrows the ground state's gap by 0.05 eV.", "As the Fermi level rises through the gap, the defect's charge goes from +4 to +3, then +2, then +1, then 0. (+4/+3) lies 0.01 eV above the valence-band top and 0.81 eV below the conduction-band bottom. (+3/+2) lies 0.19 eV above the valence-band top and 0.63 eV below the conduction-band bottom. (+2/+1) lies 0.23 eV above the valence-band top and 0.59 eV below the conduction-band bottom. (+1/0) lies 0.67 eV above the valence-band top and 0.15 eV below the conduction-band bottom. No negative state was found to be stable in the gap.", "Counting from the valence-band top, the study from r²SCAN+rVV10's energies, in the same gap, has (+2/+1) at 0.20 eV; (+1/0) at 0.62 eV.", "At a charge of +4, it has 4 S at 2.00 to 2.15 Å, where Cd had 4 S at 2.53 Å. At a charge of +3, with one unpaired electron and 55% of the atoms' spin on two S, it has 3 S at 1.99 to 2.16 Å, where Cd had 4 S at 2.53 Å (of which 1 S is now 2.88 Å away), and lies 0.3 Å off the site. At a charge of +2, it has 2 S at 1.97 to 2.07 Å, where Cd had 4 S at 2.53 Å (of which 2 S are now 2.77 Å away), and lies 0.3 Å off the site. At a charge of +1, with one unpaired electron and 42% of the atoms' spin on one S, it has 2 S at 2.00 to 2.04 Å, where Cd had 4 S at 2.53 Å (of which 2 S are now 2.96 to 2.99 Å away), and lies 0.9 Å off the site, and one S atom has moved 0.8 Å off its site. At a charge of 0, it has 2 S at 2.06 to 2.11 Å, where Cd had 4 S at 2.53 Å (of which 2 S are now 2.89 to 3.21 Å away), and lies 1.1 Å off the site, and 2 S atoms have moved 0.6 to 0.7 Å off their sites.", "No run was made at a negative charge, since the search stops where PBEsol shows no level of the defect's own for more electrons, so such a state isn't ruled out. That near the valence-band top, and at so high a charge, (+4/+3), (+3/+2) and (+2/+1) may not lie in the gap at all, given the error of the correction for the cell's size.", "Places off the site weren't searched at a charge of +4, and so small an ion may lie lower at one. Only the nearest neighbours are listed, so longer bonds may be left out.", "The charges +3 and +2 are stable by 0.09 eV at most, which is within this method's error, so they may not all be stable.", "The remaining notes are on the crystal's structure and ground state.", "In r²SCAN+rVV10, a gap as narrow as this crystal's is often half the real one, or less."]}, "run_times": {"this_property": ["Our DFT code, r²SCAN single point, 2 runs (8 atoms): 7 s (200 k-points) and 10 s (75 k-points) on 4 vCPUs.", "Our DFT code, r²SCAN single point with band energies, 3 runs (8 atoms): from 7 s (147 k-points, bands at 3 k-points) to 22 s (147 k-points, bands at 70 k-points) on 4 vCPUs, summing to 37 s.", "Our DFT code, HSE06 single point (8 atoms, 75 k-points): 35 s on 16 vCPUs (AMD EPYC).", "Our DFT code, HSE06 single point with band energies (8 atoms, 75 k-points, bands at 3 k-points): 58 s on 16 vCPUs (AMD EPYC).", "Our DFT code, r²SCAN DFPT permittivity and Born charges with their ground state (8 atoms, 75 k-points): 9.1 min on 4 vCPUs (AMD EPYC).", "Our DFT code, r²SCAN DFPT Γ-point phonons with their ground state (8 atoms, 75 k-points): 7.1 min on 16 vCPUs (AMD EPYC).", "pydefect, finite-size charge corrections, 19 runs: 2 to 3 s each on 4 vCPUs (AMD EPYC), summing to 39 s.", "Its runs, timed or not, include those on the perfect crystal, and the semilocal search for the defect's structures."]}}